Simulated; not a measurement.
{"material": "amorphous In₄₀Al₃₉Sn₂₁ oxide", "family": "amorphous oxide semiconductors", "design": {"base": "Sn", "second": "In", "second_percent": 40, "third": "Al", "third_percent": 39, "fourth": null, "fourth_percent": 0}, "nominal_atomic_percent": {"Al": 14.97, "In": 15.36, "O": 61.61, "Sn": 8.06}, "method": "One cell of this glass, which learned potentials quenched from the melt and DFT then relaxed. One cell's values scatter about the glass's. Springs kept the hot anions from pairing. So fast a quench leaves more disorder than a real glass has, and the composition may really crystallise or unmix. VASP then calculated the cells in r²SCAN+rVV10 at one k-point, without spin. A cell counts as relaxed if no force is over 0.15 eV/Å. A learned potential proposes how the ions follow a strain or a field, and directions in which it slides are pinned. That can leave one cell's modulus a fifth too high. The moduli are Voigt's averages, an upper bound. Neighbours are counted within 1.32 times the cation's usual distance to its three nearest anions, and their means are over the cations. The mean bond length averages each kind of bond's median. The formation energy is from the elements' crystals and molecules, whose runs had their own cutoff and k-meshes, with no correction. The electrons' responses are plain r²SCAN's. The spectrum is of independent electrons on a finer mesh, with the empty bands raised by HSE06's shift. Tauc's line is fitted where α is 30,000 to 200,000 per cm, and no gap is given where it ends well below the cells' lowest transitions. The index is at 633 nm, from ε∞ in a finite field, with that spectrum's dispersion.", "check_against_measurements": {"summary": "Against measurements on dense films and bulk glasses of oxides and oxynitrides, this method's mean error, and its root-mean-square error in a change, were: density 1% low and 5% (45 cases); Young's modulus 18% low and 21% (29 cases); index 1% high and 3% (34 cases); dielectric constant κ 3% low and 37% (76 cases); Tauc gap 13% low and 23% (31 cases, and 1 with no value). Over amorphous materials of all sorts, they were 1% high and 2% for 50 bond lengths, and 1% high and 13% for 53 coordination numbers. No formation energy or thermal conductivity was compared.", "properties": {"density": {"bar": "met", "least_change_taken_as_resolved": "12%"}, "Young's modulus": {"bar": "missed, with an error in a change of 21% (23% among films), against a bar of 11% and 64% for predicting no change", "least_change_taken_as_resolved": "26%"}, "refractive index": {"bar": "missed, with an error in a change of 4.1% among films, against a bar of 3.5% and 19% for predicting no change", "least_change_taken_as_resolved": "7%"}, "dielectric constant κ": {"bar": "missed, with an error in a change of 37% (45% among films), against a bar of 15% and 90% for predicting no change", "least_change_taken_as_resolved": "57%"}, "mean bond length": {"bar": "missed, with an error in a change of 2.7% among films, against a bar of 2% and 22% for predicting no change", "least_change_taken_as_resolved": "4%"}, "mean coordination number": {"bar": "missed, with an error in a change of 13% (15% among films), against a bar of 10% and 69% for predicting no change", "least_change_taken_as_resolved": "17%"}}}, "atoms_in_the_cell": {"Al": 14, "In": 16, "O": 61, "Sn": 8}, "density_g_per_cm3": 5.645, "youngs_modulus_gpa": 111.473, "mean_coordination": 5.263, "mean_bond_length_angstrom": 2.024, "formation_energy_ev_per_atom": -2.289, "static_dielectric_constant": 14.163, "refractive_index": 1.944, "bulk_modulus_gpa": 113.983, "shear_modulus_gpa": 41.688, "electronic_dielectric_constant": 3.643, "hse06_gap_between_levels_at_gamma_ev": 2.963, "failures": [], "structure_from_the_learned_potential": {"cubic_cell_side_angstrom": 10.697, "positions_angstrom": {"Al": [[4.178, 0.05, 3.674], [7.807, 1.332, 8.237], [1.589, 6.867, 6.174], [9.365, 4.823, 8.76], [9.023, 10.395, 2.834], [4.059, 1.607, 0.771], [10.556, 10.665, 7.795], [5.136, 10.588, 8.44], [6.339, 8.644, 2.851], [3.698, 2.622, 8.484], [1.511, 4.27, 7.478], [9.457, 7.082, 0.161], [9.621, 5.165, 5.993], [3.797, 7.582, 4.122]], "In": [[0.67, 10.0, 0.481], [6.543, 5.516, 4.241], [9.611, 1.908, 5.213], [6.694, 6.604, 0.569], [8.947, 8.035, 5.295], [3.98, 4.243, 5.577], [1.272, 2.614, 3.273], [6.511, 3.436, 10.623], [3.823, 9.318, 0.799], [7.008, 10.119, 0.144], [1.181, 9.62, 4.019], [8.975, 8.212, 8.345], [5.52, 7.927, 7.001], [1.496, 3.525, 10.645], [3.573, 6.028, 9.365], [6.793, 2.18, 2.823]], "O": [[0.243, 0.867, 3.714], [0.241, 1.251, 6.554], [4.785, 4.371, 3.636], [1.668, 10.215, 7.361], [2.756, 2.932, 1.892], [9.879, 9.116, 3.724], [4.409, 4.067, 7.826], [3.783, 0.408, 2.029], [2.794, 7.646, 10.516], [5.05, 5.235, 0.363], [1.977, 4.811, 9.055], [5.574, 1.022, 4.166], [2.208, 7.91, 4.878], [6.073, 4.298, 5.864], [7.715, 1.888, 0.739], [5.602, 10.009, 6.629], [9.408, 1.07, 8.941], [5.305, 2.734, 1.462], [8.247, 0.968, 3.89], [4.849, 6.815, 5.306], [2.84, 10.673, 4.791], [3.547, 2.691, 10.182], [5.038, 0.392, 10.393], [9.442, 9.608, 6.832], [0.094, 7.924, 0.805], [7.606, 4.042, 2.986], [10.523, 4.397, 7.376], [8.095, 8.186, 10.355], [7.589, 7.584, 6.934], [8.711, 5.993, 1.291], [1.976, 9.022, 2.14], [0.114, 9.364, 9.13], [7.886, 1.402, 6.461], [3.411, 6.609, 2.692], [2.481, 10.281, 10.232], [6.753, 2.716, 8.652], [5.701, 8.52, 0.941], [7.437, 5.05, 9.704], [7.187, 8.982, 4.494], [2.267, 5.255, 0.848], [10.067, 3.863, 4.718], [10.519, 6.787, 6.132], [7.388, 9.944, 2.175], [9.617, 0.081, 1.214], [10.002, 3.726, 10.008], [6.947, 10.579, 8.785], [10.346, 3.249, 1.986], [2.614, 2.654, 4.989], [0.492, 5.932, 2.983], [4.349, 9.003, 8.571], [0.883, 1.549, 0.186], [8.305, 4.905, 7.262], [5.421, 6.393, 8.429], [4.677, 9.036, 3.517], [6.481, 6.902, 2.716], [9.798, 6.468, 9.25], [4.121, 1.142, 7.665], [2.117, 2.647, 7.71], [2.191, 5.192, 6.116], [2.326, 7.265, 7.728], [8.617, 5.982, 4.592]], "Sn": [[6.406, 4.677, 7.806], [2.287, 8.922, 8.771], [9.474, 4.91, 2.873], [2.325, 1.149, 6.367], [3.882, 4.655, 1.934], [9.663, 1.977, 0.256], [1.619, 6.982, 1.697], [6.896, 0.052, 5.367]]}}, "structure_relaxed_by_dft": {"cubic_cell_side_angstrom": 10.68, "positions_angstrom": {"Al": [[4.17, 0.048, 3.676], [7.797, 1.333, 8.226], [1.582, 6.859, 6.159], [9.34, 4.814, 8.742], [9.003, 10.381, 2.831], [4.041, 1.611, 0.781], [10.536, 10.656, 7.774], [5.133, 10.579, 8.439], [6.327, 8.631, 2.849], [3.713, 2.628, 8.471], [1.504, 4.267, 7.475], [9.445, 7.067, 0.15], [9.609, 5.151, 5.978], [3.788, 7.562, 4.118]], "In": [[0.658, 9.975, 0.479], [6.531, 5.492, 4.227], [9.597, 1.911, 5.207], [6.681, 6.598, 0.562], [8.923, 8.011, 5.276], [3.967, 4.246, 5.563], [1.267, 2.618, 3.274], [6.493, 3.423, 10.598], [3.819, 9.291, 0.799], [7.006, 10.116, 0.149], [1.169, 9.607, 4.015], [8.948, 8.218, 8.326], [5.509, 7.924, 6.982], [1.487, 3.515, 10.618], [3.58, 6.018, 9.331], [6.777, 2.161, 2.819]], "O": [[0.238, 0.863, 3.698], [0.251, 1.26, 6.543], [4.772, 4.354, 3.628], [1.668, 10.202, 7.351], [2.761, 2.897, 1.891], [9.854, 9.09, 3.705], [4.399, 4.096, 7.838], [3.794, 0.397, 2.026], [2.791, 7.616, 10.504], [5.042, 5.228, 0.354], [1.955, 4.829, 9.048], [5.565, 1.016, 4.169], [2.201, 7.901, 4.869], [6.059, 4.266, 5.853], [7.696, 1.876, 0.735], [5.594, 9.999, 6.627], [9.399, 1.073, 8.921], [5.296, 2.734, 1.461], [8.238, 0.968, 3.892], [4.831, 6.784, 5.304], [2.835, 10.655, 4.791], [3.541, 2.696, 10.167], [5.039, 0.411, 10.368], [9.419, 9.61, 6.794], [0.104, 7.901, 0.797], [7.592, 4.024, 2.975], [10.498, 4.369, 7.362], [8.087, 8.184, 10.344], [7.575, 7.565, 6.921], [8.701, 5.975, 1.277], [1.979, 9.002, 2.144], [0.106, 9.349, 9.104], [7.877, 1.414, 6.457], [3.406, 6.585, 2.695], [2.476, 10.263, 10.222], [6.722, 2.704, 8.629], [5.699, 8.51, 0.946], [7.439, 5.03, 9.682], [7.169, 8.964, 4.49], [2.244, 5.223, 0.87], [10.07, 3.861, 4.7], [10.497, 6.775, 6.13], [7.355, 9.951, 2.186], [9.581, 0.072, 1.204], [9.983, 3.715, 9.986], [6.949, 10.551, 8.769], [10.328, 3.243, 1.975], [2.613, 2.655, 4.982], [0.49, 5.931, 2.99], [4.339, 8.998, 8.564], [0.881, 1.536, 0.192], [8.289, 4.888, 7.237], [5.434, 6.405, 8.422], [4.666, 9.014, 3.516], [6.483, 6.89, 2.71], [9.773, 6.464, 9.216], [4.13, 1.152, 7.646], [2.126, 2.653, 7.708], [2.179, 5.183, 6.11], [2.338, 7.257, 7.704], [8.605, 5.963, 4.578]], "Sn": [[6.397, 4.685, 7.788], [2.28, 8.907, 8.759], [9.454, 4.906, 2.862], [2.327, 1.152, 6.363], [3.879, 4.629, 1.92], [9.647, 1.974, 0.263], [1.624, 6.965, 1.699], [6.894, 0.053, 5.369]]}}, "run_times": ["melt and quench on the learned potential PET-MAD-S 1.6 (with VASP's single points, to correct its pressure), 6 runs (99 atoms): 1,866 to 3,046 s each on 16 vCPUs (AMD EPYC, Intel Xeon).", "r²SCAN+rVV10 relaxation in VASP, 6 runs (99 atoms): 205 to 1,921 s each on 16 vCPUs (AMD EPYC, Intel Xeon).", "r²SCAN response to a field in VASP, 4 runs (99 atoms): 882 to 2,399 s each on 16 vCPUs (AMD EPYC, Intel Xeon).", "r²SCAN+rVV10 force constants in VASP, 4 runs (99 atoms): 745 to 996 s each on 16 vCPUs (AMD EPYC, Intel Xeon).", "r²SCAN+rVV10 elastic constants in VASP, 6 runs (99 atoms): 1,017 to 1,647 s each on 16 vCPUs (AMD EPYC, Intel Xeon).", "HSE06 levels in VASP, 4 runs (99 atoms): 150 to 259 s each on 16 vCPUs (AMD EPYC).", "r²SCAN optical spectrum in VASP, 4 runs (99 atoms): 910 to 1,599 s each on 16 vCPUs (AMD EPYC, Intel Xeon)."]}